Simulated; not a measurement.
{"formula": "Hf2Ti3As2", "space_group": "C2/m", "property": "plasma frequency and Fermi velocity", "method": {"name": "r²SCAN", "program": "The DFT code and BoltzTraP2 26.3.1", "known_error": "In our tests on 28 metals, its plasma frequencies missed the measured ones by 13% in the median and were mostly too high, most of all in the magnets Fe and FeSn, at 1.7 and 2.6 times the measured."}, "notes": ["BoltzTraP2 interpolated the bands from 1327 irreducible k-points. The sums over the Fermi surface are at 300 K, without spin–orbit coupling, averaged over magnetic domains. The plasma frequency is Drude's, unscreened. All electrons are taken to have one mean free path λ, which isn't calculated. Correlations that make electrons heavier are left out.", "These are the figures of the magnetic order that is given, and can change much with that order.", "The remaining notes are on the crystal's structure and ground state.", "r²SCAN can give a metal moments that are too large, or that the real one lacks, and can choose the wrong order."], "structure": {"cell": {"a": 10.097, "b": 3.632, "c": 7.22, "beta": 111.03}, "sites": [["Hf", "4i", 0.3655, 0, 0.2049], ["Ti", "2a", 0, 0, 0], ["Ti", "4i", 0.1239, 0, 0.4484], ["As", "4i", 0.3382, 0, 0.7863]], "relaxed_in": "r²SCAN", "starting_structure": "a calculated one from the Alexandria database"}, "values": {"plasma_frequency_eV": 1.95, "rms_fermi_velocity_1e5_m_per_s": 2.0, "resistivity_times_mean_free_path_1e-16_ohm_m2": 28.7, "lowest_plasma_frequency_eV": 1.67, "highest_plasma_frequency_eV": 2.18, "resistivity_times_mean_free_path_along_best_axis_1e-16_ohm_m2": 22.7, "resistivity_times_mean_free_path_along_worst_axis_1e-16_ohm_m2": 40.2}, "ground_state": {"method": "r²SCAN", "program": "dft", "energy_above_hull_meV_per_atom": 74, "magnetic_order": "antiferromagnetic"}, "notes_on_the_results": {"notes": ["The plasma frequency is 2.18 eV at 6° from [10−1], 1.95 along b and 1.67 at 14° from [101], with a root mean square of 1.95. On their own k-mesh, these sums have 0.64 states per eV and atom at the Fermi level.", "The resistivity times λ is 22.7 × 10⁻¹⁶ Ω m² at 13° from [10−1], 28.2 along b and 40.2 at 7° from [101], with a harmonic mean of 28.7."]}, "run_times": {"this_property": ["r²SCAN single point with band energies, 6 runs (14 atoms, 400 k-points, spin-polarised): from 68 s (bands at 169 k-points) to 2.4 min (bands at 664 k-points) on 16 vCPUs, summing to 11 min.", "BoltzTraP2, band interpolation and Boltzmann transport, 3 runs (14 atoms, 16 bands): from 6 s (169 irreducible k-points) to 12 s (1,327 irreducible k-points) on 4 vCPUs (Intel Xeon), summing to 24 s.", "Together these used 3.0 vCPU-hours."]}}